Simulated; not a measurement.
{"material": "amorphous SiO₂/largely crystalline HfO₂ with an oxide layer of 75% U and 25% Yb", "family": "dipole layers between amorphous silica and largely crystalline hafnia", "design": {"dopant": "U", "codopant": "Yb", "share": 25}, "added_cations_1e14_per_cm2": {"U": 5.44, "Yb": 1.81}, "method": "Learned potentials made this structure. NEP89 quenched the two films, and PET-MAD relaxed them, and then, with every mass set to 25 u, melted the middle of the stack at 5000 K, held it at 3200 K for 4.5 ps, cooled it to 1400 K in 9 ps and then to 100 K, and relaxed it. r²SCAN in VASP at 420 eV (PAW, Γ point, dipole correction) then relaxed it for up to 12 steps, towards 0.12 eV/Å. Atoms tagged 0 stayed where the potentials put them, and those tagged 2 moved as one body. A threshold shift is the vacuum step of a blank, which is the same stack with a layer of HfO₂, less this stack's. The learned potential is poor for open 4f shells, so it melted Lu in place of Yb, and only the DFT relaxation tells the two apart. There Yb is trivalent, with its 4f electrons held in the core, so their levels are left out of the gap. Our DFT code has no PAW file of Eu, Gd or Yb with 4f in the core, so VASP calculated these cells. The undoped ones are our DFT code's.", "check_against_measurements": "This method missed its check: for six elements, differences between mean shifts were 0.32 V off, where 0.25 was allowed and predicting no change gives 0.44. That supports a large change's direction, and not its size. The other quantities are unchecked. No measured shift was compared for U. No measured shift was compared for Yb.", "limits": "There is no silicon channel, gate metal or fixed charge, and the layer was put at the interface by hand. The potentials have no explicit long-range electrostatics. PET-MAD's energies favour large dipoles more than r²SCAN's do, so it probably exaggerates differences between layers. The slab's free faces can set its gap. The melt's height is fixed by an assumed volume for each oxide, which the added thickness mostly repeats.", "note": "This is one small glass. Its step scatters from glass to glass by 0.6 to 1.2 V, depending on the layer, so only the mean of many is a prediction. A state's shares are of its weight inside VASP's PAW spheres, and another division would give other shares.", "zero_of_the_shifts": "The blank only adds HfO₂ to HfO₂, which should shift nothing, yet its vacuum step lies 0.26 ± 0.05 V from that of the stack with no layer, for an unknown cause. So the zero of these shifts is unsure by about that much, and those from the blank were mostly more negative than the measured ones. This layer's mean shift is negative from the blank and positive from the stack with no layer, so the calculation doesn't show which way it moves a threshold.", "threshold_shift_of_all_cells_V": {"mean": -0.079, "standard_error": 0.065, "cells": 127, "mean_from_the_stack_with_no_layer": 0.186}, "r2SCAN": {"vacuum_step_hafnia_less_silica_eV": -2.471, "slab_gap_eV": 1.406, "highest_filled_state_shares": {"O": 0.96, "Si": 0.01, "Hf": 0.0, "U": 0.01, "Yb": 0.03}, "lowest_empty_state_shares": {"O": 0.02, "Si": 0.0, "Hf": 0.0, "U": 0.98, "Yb": 0.0}, "threshold_shift_V": 0.791, "largest_force_left_eV_per_angstrom": 0.434, "dopants": {"U": {"effective_coordination_number": 4.65, "oxygen_bond_angstrom": 2.025, "share_of_its_oxygens_on_Si": 0.21, "share_of_its_oxygens_on_Hf": 0.52}, "Yb": {"effective_coordination_number": 4.89, "oxygen_bond_angstrom": 2.181, "share_of_its_oxygens_on_Si": 0.56, "share_of_its_oxygens_on_Hf": 0.11}}, "Si_O_Si_bridges": 43, "oxygens_on_one_Si": 10, "O_O_bonds": 0}, "structure_from_the_learned_potentials": {"cell_angstrom": [10.5, 10.5, 30.0], "elements": "O O Si O O Si O Si Si O O O Si O O O O O O O O O O Si O O O O O Si Si O Si Si O O O O Si O O O O Si Si O Si Si Si O O Si Si O Si O O O Si O O O Si O Si O O Si O O O Si O O Hf O O O Hf O Hf O O O O O O Hf O O Hf O O O O O Hf O Hf O Hf O Hf O Hf Hf O Hf Hf Hf O Hf O O Hf O O Hf O Hf O Hf O O O O O O O O Hf Hf O Hf O O O O Hf O Hf O O O O U O O O Yb U O O O O O O O O O U O O O O O O O U U O U Yb", "tags": "10111001000001111011110001100110010111100010001010000010110100100001101012122121121112211211112112221122221222212121212211221221111211122221121211111111111111111111111111111", "positions_angstrom": [[7.105, 7.979, 11.544], [4.267, 9.809, 8.708], [2.887, 1.208, 11.763], [0.984, 5.83, 13.597], [1.746, 1.259, 12.876], [1.011, 0.326, 6.661], [6.202, 9.382, 6.787], [8.802, 0.622, 11.556], [4.406, 6.244, 7.129], [1.91, 1.123, 5.559], [3.037, 5.492, 7.52], [6.726, 3.792, 5.1], [10.164, 8.204, 6.548], [3.133, 5.482, 10.828], [0.761, 9.097, 13.634], [2.471, 0.278, 10.455], [9.391, 4.083, 16.432], [7.624, 4.59, 7.518], [2.651, 8.195, 9.638], [4.23, 0.552, 12.402], [1.573, 6.697, 18.977], [3.261, 2.721, 11.176], [8.337, 10.475, 7.778], [10.288, 6.881, 9.089], [7.386, 8.302, 8.826], [1.861, 3.859, 9.215], [8.729, 9.812, 10.629], [5.408, 3.419, 7.381], [9.9, 5.67, 8.083], [4.66, 10.145, 13.692], [6.646, 7.904, 13.109], [10.489, 1.35, 7.366], [3.357, 1.663, 6.086], [2.382, 4.013, 10.73], [8.288, 2.269, 6.446], [1.03, 3.934, 11.616], [7.84, 3.577, 18.408], [3.496, 6.691, 14.557], [8.061, 8.342, 10.321], [9.252, 4.658, 5.596], [2.946, 2.609, 7.367], [0.332, 9.541, 5.935], [2.425, 7.633, 12.11], [2.288, 4.052, 7.695], [7.985, 3.82, 6.128], [8.599, 2.178, 9.082], [7.883, 2.915, 10.34], [4.647, 9.438, 7.167], [2.74, 9.78, 9.231], [0.233, 6.815, 5.913], [1.908, 10.267, 7.885], [6.268, 4.406, 8.371], [8.918, 1.454, 7.684], [4.84, 5.424, 5.764], [7.186, 5.183, 14.219], [10.433, 8.205, 8.162], [3.326, 9.611, 14.491], [6.607, 3.784, 9.823], [7.622, 9.087, 7.441], [9.167, 7.186, 10.211], [4.16, 0.255, 6.314], [5.475, 5.844, 8.338], [10.212, 3.095, 11.931], [4.175, 7.852, 6.92], [10.364, 5.351, 6.551], [8.543, 8.26, 6.388], [1.026, 4.237, 6.694], [2.363, 6.952, 10.668], [6.494, 8.877, 16.673], [4.233, 2.712, 5.17], [7.495, 1.648, 11.334], [5.255, 3.833, 5.785], [6.669, 5.336, 15.827], [6.648, 0.822, 24.84], [2.878, 10.199, 21.076], [6.651, 4.321, 24.85], [1.397, 0.82, 24.841], [3.453, 10.046, 19.126], [2.692, 9.562, 24.472], [8.836, 7.001, 16.522], [6.135, 6.124, 20.635], [9.418, 2.57, 23.081], [0.545, 2.56, 18.177], [8.804, 0.38, 13.147], [7.143, 0.697, 20.519], [9.089, 7.822, 24.893], [6.696, 6.068, 22.888], [7.51, 2.801, 20.422], [5.334, 4.337, 21.272], [6.693, 9.572, 22.883], [7.947, 5.461, 17.489], [1.197, 0.854, 21.026], [4.376, 3.898, 15.136], [9.341, 2.206, 19.975], [6.697, 2.578, 22.886], [8.767, 5.568, 14.129], [9.374, 6.032, 20.685], [1.445, 6.066, 22.888], [2.695, 2.566, 24.474], [6.649, 7.823, 24.842], [7.002, 9.209, 20.859], [2.349, 4.254, 20.74], [7.944, 9.568, 24.467], [4.165, 9.564, 23.081], [0.031, 0.82, 23.367], [7.945, 2.568, 24.471], [9.924, 9.497, 15.617], [7.945, 6.068, 24.473], [2.693, 6.063, 24.476], [0.03, 7.818, 23.367], [3.838, 7.816, 24.898], [4.027, 3.946, 19.748], [3.843, 4.314, 24.9], [9.289, 9.028, 18.049], [5.279, 7.816, 23.37], [3.769, 4.15, 17.747], [4.167, 6.066, 23.088], [9.061, 2.235, 17.604], [1.396, 7.815, 24.843], [0.034, 4.319, 23.371], [5.962, 9.22, 19.151], [2.081, 6.312, 20.886], [9.089, 0.816, 24.892], [9.416, 9.57, 23.075], [7.702, 8.477, 14.18], [3.837, 0.81, 24.894], [1.447, 2.576, 22.887], [7.927, 7.473, 20.718], [0.002, 4.417, 21.23], [1.735, 3.967, 15.912], [0.107, 7.548, 17.625], [5.284, 4.318, 23.375], [8.815, 1.45, 15.764], [0.896, 2.678, 20.258], [6.329, 6.325, 13.443], [4.17, 2.568, 23.087], [1.443, 9.567, 22.884], [9.093, 4.317, 24.894], [5.279, 0.816, 23.368], [5.478, 7.931, 21.335], [3.155, 8.05, 18.629], [1.4, 4.318, 24.849], [6.484, 5.969, 18.694], [9.417, 6.069, 23.084], [1.805, 8.666, 17.415], [4.363, 5.409, 16.079], [0.87, 6.69, 15.919], [4.203, 6.954, 17.154], [8.934, 3.828, 11.174], [0.235, 0.76, 14.22], [0.044, 4.914, 14.946], [2.807, 8.215, 20.752], [0.235, 7.404, 21.265], [7.801, 4.748, 20.885], [4.645, 0.606, 21.218], [4.3, 1.324, 17.183], [10.054, 3.014, 13.566], [9.555, 6.001, 18.733], [1.53, 1.168, 15.989], [5.787, 0.474, 14.496], [2.064, 7.911, 14.16], [7.292, 0.982, 17.891], [0.99, 6.415, 10.018], [10.115, 1.566, 11.289], [5.649, 2.611, 19.413], [4.032, 6.079, 19.897], [5.27, 8.732, 13.146], [6.943, 3.688, 13.781], [2.522, 2.378, 17.068], [8.201, 9.175, 16.184], [2.811, 2.295, 19.272], [5.506, 0.636, 18.798], [7.393, 1.713, 14.137]]}, "structure_after_r2SCAN": {"cell_angstrom": [10.5, 10.5, 30.0], "elements": "O O Si O O Si O Si Si O O O Si O O O O O O O O O O Si O O O O O Si Si O Si Si O O O O Si O O O O Si Si O Si Si Si O O Si Si O Si O O O Si O O O Si O Si O O Si O O O Si O O Hf O O O Hf O Hf O O O O O O Hf O O Hf O O O O O Hf O Hf O Hf O Hf O Hf Hf O Hf Hf Hf O Hf O O Hf O O Hf O Hf O Hf O O O O O O O O Hf Hf O Hf O O O O Hf O Hf O O O O U O O O Yb U O O O O O O O O O U O O O O O O O U U O U Yb", "tags": "10111001000001111011110001100110010111100010001010000010110100100001101012122121121112211211112112221122221222212121212211221221111211122221121211111111111111111111111111111", "positions_angstrom": [[6.85, 7.676, 11.301], [4.267, 9.809, 8.708], [2.803, 1.258, 11.824], [0.243, 6.225, 13.396], [1.633, 1.345, 12.91], [1.011, 0.326, 6.661], [6.202, 9.382, 6.787], [8.583, 0.565, 11.614], [4.406, 6.244, 7.129], [1.91, 1.123, 5.559], [3.037, 5.492, 7.52], [6.726, 3.792, 5.1], [10.164, 8.204, 6.548], [3.08, 5.49, 10.912], [0.576, 9.323, 13.358], [2.49, 0.294, 10.504], [8.767, 4.202, 16.245], [7.624, 4.59, 7.518], [2.662, 8.228, 9.7], [4.134, 0.656, 12.567], [0.969, 7.003, 18.745], [3.197, 2.753, 11.241], [8.337, 10.475, 7.778], [10.288, 6.881, 9.089], [7.386, 8.302, 8.826], [1.871, 3.872, 9.227], [8.537, 9.7, 10.786], [5.408, 3.419, 7.381], [9.9, 5.67, 8.083], [4.485, 10.001, 13.661], [6.267, 7.706, 12.799], [10.489, 1.35, 7.366], [3.357, 1.663, 6.086], [2.313, 4.029, 10.764], [8.288, 2.269, 6.446], [0.919, 3.908, 11.605], [7.248, 3.803, 18.197], [2.995, 6.579, 14.473], [7.981, 8.229, 10.317], [9.252, 4.658, 5.596], [2.946, 2.609, 7.367], [0.332, 9.541, 5.935], [2.215, 7.618, 12.14], [2.288, 4.052, 7.695], [7.985, 3.82, 6.128], [8.599, 2.178, 9.082], [7.801, 2.872, 10.303], [4.647, 9.438, 7.167], [2.744, 9.807, 9.248], [0.233, 6.815, 5.913], [1.908, 10.267, 7.885], [6.268, 4.406, 8.371], [8.918, 1.454, 7.684], [4.84, 5.424, 5.764], [6.572, 5.064, 13.983], [10.433, 8.205, 8.162], [3.148, 9.438, 14.429], [6.54, 3.761, 9.816], [7.622, 9.087, 7.441], [9.179, 7.173, 10.231], [4.16, 0.255, 6.314], [5.475, 5.844, 8.338], [10.088, 3.086, 11.943], [4.175, 7.852, 6.92], [10.364, 5.351, 6.551], [8.543, 8.26, 6.388], [1.026, 4.237, 6.694], [2.336, 6.956, 10.67], [6.189, 8.314, 16.368], [4.233, 2.712, 5.17], [7.335, 1.606, 11.262], [5.255, 3.833, 5.785], [6.207, 5.384, 15.597], [5.986, 1.143, 24.532], [2.187, 10.504, 20.818], [5.989, 4.642, 24.542], [0.735, 1.141, 24.532], [2.744, 10.358, 18.885], [2.031, 9.883, 24.163], [8.584, 6.859, 16.052], [5.49, 6.427, 20.284], [8.756, 2.891, 22.773], [-0.023, 2.881, 17.979], [8.465, 0.372, 13.214], [6.491, 1.008, 20.338], [8.428, 8.143, 24.584], [6.034, 6.389, 22.58], [6.906, 3.083, 20.179], [4.658, 4.716, 21.02], [6.031, 9.893, 22.575], [7.425, 5.61, 17.269], [0.516, 1.154, 20.767], [3.85, 4.126, 15.295], [8.737, 2.444, 19.71], [6.035, 2.899, 22.578], [8.148, 5.402, 13.749], [8.704, 6.339, 20.428], [0.783, 6.387, 22.58], [2.033, 2.887, 24.166], [5.987, 8.144, 24.534], [6.339, 9.505, 20.542], [1.699, 4.584, 20.514], [7.282, 9.889, 24.159], [3.503, 9.885, 22.773], [-0.631, 1.141, 23.059], [7.284, 2.889, 24.163], [9.579, 9.363, 15.335], [7.283, 6.39, 24.165], [2.032, 6.385, 24.168], [-0.632, 8.14, 23.059], [3.176, 8.137, 24.59], [3.361, 4.287, 19.536], [3.181, 4.635, 24.592], [8.629, 8.98, 17.689], [4.617, 8.137, 23.062], [2.913, 4.598, 17.592], [3.506, 6.387, 22.78], [8.51, 2.458, 17.441], [0.735, 8.137, 24.535], [-0.628, 4.64, 23.063], [5.316, 9.586, 18.83], [1.446, 6.643, 20.635], [8.428, 1.137, 24.584], [8.754, 9.891, 22.767], [7.399, 8.208, 13.834], [3.176, 1.132, 24.586], [0.786, 2.897, 22.579], [7.249, 7.755, 20.323], [-0.674, 4.709, 20.948], [1.031, 4.032, 15.624], [-0.37, 7.7, 17.315], [4.622, 4.639, 23.066], [8.348, 1.438, 15.757], [0.277, 2.99, 20.043], [5.732, 6.209, 13.197], [3.508, 2.89, 22.779], [0.781, 9.888, 22.576], [8.431, 4.638, 24.586], [4.617, 1.137, 23.06], [4.842, 8.241, 21.024], [2.558, 8.364, 18.413], [0.738, 4.64, 24.541], [5.751, 6.038, 18.319], [8.756, 6.39, 22.776], [1.241, 8.892, 17.126], [4.002, 5.745, 16.093], [0.598, 6.693, 15.779], [3.668, 7.391, 16.981], [8.832, 3.786, 11.15], [-0.021, 0.847, 14.119], [-0.597, 5.186, 14.77], [2.167, 8.529, 20.537], [-0.431, 7.71, 20.977], [7.134, 5.05, 20.584], [3.954, 0.933, 20.92], [3.688, 1.651, 16.928], [9.82, 3.087, 13.555], [8.952, 6.231, 18.493], [1.06, 1.291, 15.961], [5.694, 0.095, 14.576], [1.636, 7.969, 14.065], [6.518, 1.342, 17.744], [1.007, 6.404, 9.974], [9.948, 1.48, 11.463], [5.016, 2.997, 19.233], [3.39, 6.422, 19.634], [5.019, 8.709, 12.831], [6.283, 3.549, 13.678], [1.92, 2.733, 16.853], [7.748, 9.059, 15.745], [2.245, 2.586, 19.072], [4.764, 1.026, 18.625], [6.986, 1.664, 14.099]]}, "run_times": ["melt and quench of 2 cells with the learned potential PET-MAD, 64 runs (173 atoms): 2,969 to 5,810 s each on 4 vCPUs (AMD EPYC, Intel Xeon).", "r²SCAN relaxation in VASP, 127 runs (173 atoms): 1,730 to 6,597 s each on 16 vCPUs (AMD EPYC, Intel Xeon).", "HSE06 single point in VASP, 4 runs (173 atoms): 1,782 to 3,195 s each on 16 vCPUs (AMD EPYC, Intel Xeon).", "r²SCAN relaxation in VASP, with no result as it passed its time limit: 24,004 s on 16 vCPUs (Intel Xeon)."]}